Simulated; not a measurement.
{"formula": "RuRhAlGe", "space_group": "F-43m", "property": "band gap", "method": {"name": "HSE06, without phonons or spin–orbit coupling", "program": "dft", "known_error": "In our tests HSE06 closed several narrow gaps, of up to 0.3 eV, and an optical one of 0.75 eV. A zero can also be false where the real crystal has a lower symmetry."}, "values": {"band_gap_eV": 0.0}, "structure": {"cell": {"a": 5.987}, "sites": [["Ru", "4a", 0, 0, 0], ["Rh", "4b", 0.5, 0.5, 0.5], ["Al", "4c", 0.25, 0.25, 0.25], ["Ge", "4d", 0.75, 0.75, 0.75]], "relaxed_in": "r²SCAN", "starting_structure": "a calculated one from the Alexandria database"}, "ground_state": {"method": "r²SCAN", "program": "dft", "energy_above_hull_meV_per_atom": 99, "band_gap_eV": 0.0, "magnetic_order": "none"}, "notes_on_the_results": {"notes": ["The valence and conduction bands overlap, by at least 0.22 eV."]}, "run_times": {"this_property": ["HSE06 single point with band energies (4 atoms, 7×7×7 k-mesh, bands at 7 k-points): 12 s on 16 vCPUs (Intel Xeon)."]}}